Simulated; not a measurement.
{"formula": "Ni7Sn2GeAs2", "space_group": "I4/mmm", "property": "optical response and colour of a metal", "method": {"name": "r²SCAN", "program": "dft", "known_error": "In our tests on 21 metals, its reflectance near 633 nm missed the measured one by 4 percentage points in the median, but by 19 to 28 in copper, TiN and AuAl₂, and in an earlier test by 38 in VN."}, "notes": ["The spectrum is that of independent particles, without local fields or spin–orbit coupling. The free electrons' damping isn't calculated, but taken as 0.1 eV. The transitions between bands are smeared by 0.1 eV, and their lifetimes, which would smooth peaks and dips, are left out.", "A reflectance is a flat surface's at normal incidence, and the colour is that of its mirror reflection in daylight. They and ε are means over polarisations. The film is free-standing and has that mean ε, and the sunlight is AM1.5G. The sphere is far smaller than the wavelength, and a value for a range is a mean over photon energy.", "The lowest plasmon is taken as the first energy at which ε₁ rises through zero with an ε₂ under 2, or under 5 if that zero is sharp. The strongest peak of energy loss can lie far higher. Over 8 eV ε₁ often grazes zero, so the plasmon can be many eV wide, and another zero could have counted. Its energy hasn't been tested against measurement."], "values": {"unscreened_plasma_energy_of_free_electrons_eV": 4.1, "least_unscreened_plasma_energy_over_polarisations_eV": 1.49, "polarisation_of_plasmon_and_onset": "across c", "lowest_plasmon_eV": 17.44, "interband_onset_eV": null, "reflectance_percent": {"450 nm": 55, "550 nm": 65, "633 nm": 65, "650 nm": 65}, "permittivity_at_633_nm": {"ε1": -9.5, "ε2": 24}, "interband_ε2": {"0.5 eV": 58, "0.75 eV": 71, "1 eV": 49, "1.25 eV": 50, "1.5 eV": 34, "2 eV": 23, "3 eV": 11, "5 eV": 7.0}, "plasmonic_quality_−ε1/ε2_at_633_nm": 0.4, "colour_CIELAB": {"L*": 84, "a*": -2, "b*": 7, "C*": 8}, "sunlight_absorbed_by_an_opaque_piece_percent": 34, "daylight_through_a_10_nm_film_percent": 21, "width_of_hyperbolic_range_eV": 0.0, "absorption_of_a_small_sphere_in_water_um2_per_um3": {"400 to 700 nm": 17, "700 to 1350 nm": 3.5}, "mean_interband_ε2_from_800_to_2500_nm": 54}, "structure": {"cell": {"a": 3.547, "c": 28.792}, "sites": [["Ni", "2a", 0, 0, 0], ["Ni", "4e", 0, 0, 0.1922], ["Ni", "8g", 0, 0.5, 0.0615], ["Sn", "4e", 0, 0, 0.2873], ["Ge", "2b", 0, 0, 0.5], ["As", "4e", 0, 0, 0.1127]], "relaxed_in": "r²SCAN", "starting_structure": "a calculated one from the Alexandria database"}, "ground_state": {"method": "r²SCAN", "program": "dft", "energy_above_hull_meV_per_atom": 70, "magnetic_order": "none"}, "notes_on_the_results": {"notes": ["The free electrons' plasma energy is 4.10 eV (4.9 across c and 1.5 along c). The plasmon is given for light polarised across c, where the crystal conducts best. With the transitions between bands, the lowest plasmon lies at 17.44 eV, where that polarisation's ε₁ rises through zero and ε₂, with the free electrons' part, is 0.72.", "Up to 8 eV, the mean ε₂ of the transitions between bands has a local peak of 72 at 0.7 eV. For light polarised across c, the ε₂ of the transitions between bands is already over 1 at 0.3 eV, the lowest energy that is looked at, so no onset is given. A clear window, in which it stays under 1 just above the plasmon, is looked for only where the plasmon lies under 5 eV.", "At 633 nm, depending on the polarisation, it reflects 67% across c and 63% along c, a contrast of 4 points.", "The absorption of a small sphere of it in water has no strong, clear peak between 0.5 and 5 eV, but rises to 80 μm² per μm³ by 5 eV. The sphere's plasmon needs ε₁ near −3.5 and a small ε₂.", "From 3.55 eV to 4.54 eV, ε₁ is negative for one polarisation and positive for another, and that is the widest of several such stretches. But to count as hyperbolic it has to be larger in size than ε₂ in both, and no such range is 0.05 eV wide. Within that stretch it comes nearest at 4.24 eV, where ε is −2.9 + 7.9i across c and 1.5 + 9.4i along c."]}, "run_times": {"this_property": ["r²SCAN single point with independent-particle optics (12 atoms, 324 k-points, 162-point k-mesh for the optics, 193 bands, k·p interpolation between the k-points): 3.0 min on 4 vCPUs (Intel Xeon)."]}}